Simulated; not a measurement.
{"property": "how strain changes a point defect's energies", "host": "WC-type TaN", "formula": "TaN", "defect": "Pd on a site of Ta", "symbol": "Pd_Ta", "method": "Plane-wave PAW DFT, in a supercell of 96 sites with 5×5×4 k-points, Methfessel–Paxton smearing of 0.2 eV and the defect's own symmetry, at 0 K and without vibrations, dispersion or spin–orbit coupling. It started on that site and was rattled and relaxed, and no other site was searched. PBEsol relaxed the atoms to 0.005 eV/Å without strain, and to 0.01 at each strain of the series. r²SCAN and RPBE each moved the atoms again, without strain. Each method has its own lattice and elastic constants, and its cutoff's middle is 510 eV in PBEsol, 570 eV in r²SCAN and 510 eV in RPBE. Each relaxed cell was searched for lower electronic states of that symmetry. A strained one starts from the unstrained structure and magnetic order, so another form may come lower under strain. Dipoles come from the stress less the perfect supercell's, averaged over the defect's own symmetry.", "known_error": "On about 4×4×4 k-points the main method (PBEsol, or RPBE in Fe, Co and Ni) missed 63 measured volumes of solutes and vacancies in elemental metals by just over 25% of their mean size on average, with every clear sign right, which narrowly fails a mark that was set beforehand. It was worst in iron and for both vacancies that were checked, whose contractions came out about twice the measured ones. No compound was checked. The series' departures from straight lines depend on the k-mesh, and are unsure.", "definitions": "Strain and stress are positive in tension. The conventional cell's a lies along x and its b in the plane of x and y, and tensors are listed as xx, yy, zz, yz, xz and xy. The elastic dipole is minus the formation energy's slope in the strain, with the atoms' chemical potentials fixed. The relaxation volume is that energy's slope in the pressure, where 1 Å³ is 6.24 meV/GPa. It's the crystal's change of volume at a fixed number of sites. An atom's listed neighbours are only its nearest, and may leave out bonds that are over about a tenth longer. Under biaxial strain the crystal is a film on the named plane with a free face, and under uniaxial stress a bar along the named direction with free sides, both by linear elasticity.", "notes": ["In this host the slopes under biaxial strain or uniaxial stress may depend on the k-mesh. In three of eight repeats on a finer k-mesh in non-cubic metals, a single defect's slope under biaxial strain or uniaxial stress moved by 12 to 17%, while its volume held.", "At some strains the program doubted the state or energy of the defect (carriers_across_gap)."], "host_crystal": {"space_group": "P-6m2", "a_b_c_Å": {"PBEsol": [2.924, 2.924, 2.871], "r²SCAN": [2.936, 2.936, 2.885], "RPBE": [2.964, 2.964, 2.913]}, "volume_per_atom_Å3": {"PBEsol": 10.63, "r²SCAN": 10.77, "RPBE": 11.08}, "bulk_modulus_GPa": {"PBEsol": 359, "r²SCAN": 356, "RPBE": 319}, "elastic_constants_in_PBEsol_GPa": {"C11": 666, "C12": 216, "C13": 156, "C33": 852, "C44": 254, "C66": 225}}, "structure_in_PBEsol": {"point_group_within_0.04_Å": "-6m2", "in_words": "One Pd has 6 N at 2.38 Å, and lies on a site of Ta, which in the perfect crystal has 6 neighbours at a mean 2.22 Å.", "nearest_atoms_Å": ["Pd 0.00 0.00 0.00", "N 0.00 1.83 -1.52", "N 1.59 -0.92 -1.52", "N -1.59 -0.92 -1.52", "N 0.00 1.83 1.52", "N 1.59 -0.92 1.52", "N -1.59 -0.92 1.52"]}, "Bader_charges_and_volumes_in_PBEsol": "Pd -0.03 e and 14.4 Å³; the perfect host's N -1.57 e and 9.6 Å³; the perfect host's Ta +1.57 e and 11.6 Å³", "elastic_dipole_eV": {"PBEsol": [4.8, 4.8, -4.4, 0.0, 0.0, 0.0], "r²SCAN": [5.5, 5.5, -4.2, 0.0, 0.0, 0.0], "RPBE": [5.8, 5.8, -3.5, 0.0, 0.0, 0.0]}, "relaxation_volume_Å3": {"PBEsol": 0.9, "r²SCAN": 1.2, "RPBE": 1.5}, "slopes_of_the_formation_energy": {"meV_per_%_of_biaxial_strain": {"(0 0 1)": {"PBEsol": -112, "r²SCAN": -124, "RPBE": -128}}, "meV_per_%_of_strain_under_uniaxial_stress": {"[1 0 0]": {"PBEsol": -40, "r²SCAN": -44, "RPBE": -45}}}, "agreement_of_the_methods": "Each of the defect's volumes and slopes has 3 methods. Of the 3 that aren't close to zero, they agree on every sign, and their range is a median 13% of the largest size.", "series_in_PBEsol": {"hydrostatic_pressure": {"volume_change_%": [-1.5, 0.0, 1.5], "pressure_GPa": [5.57, 0.0, -5.19], "defect": {"change_in_formation_energy_meV": [29, 0, -35], "mean_distance_from_Pd_to_its_6_nearest_N_Å": [2.362, 2.378, 2.394]}}, "biaxial_strain_on_(0 0 1)": {"strain_%": [-2.0, -1.0, 0.0, 1.0, 2.0], "stress_GPa": [-17.87, -8.59, 0.0, 7.93, 15.24], "volume_change_per_unit_strain": 1.63, "defect": {"change_in_formation_energy_meV": [188, 103, 0, -122, -262], "mean_distance_from_Pd_to_its_6_nearest_N_Å": [2.347, 2.362, 2.378, 2.394, 2.41]}}, "uniaxial_stress_along_[1 0 0]": {"strain_%": [-1.0, 0.0, 1.0], "stress_GPa": [-6.01, 0.0, 5.63], "volume_change_per_unit_strain": 0.58, "defect": {"change_in_formation_energy_meV": [41, 0, -38], "mean_distance_from_Pd_to_its_6_nearest_N_Å": [2.372, 2.378, 2.383]}}}, "run_times": ["PBEsol relaxation, in the DFT code (96 atoms): 55 s on 32 vCPUs (Intel Xeon).", "PBEsol relaxation and search for lower states of the perfect supercell, in the DFT code (96 atoms): 102 s on 32 vCPUs (AMD EPYC).", "PBEsol relaxation and search for lower states, in the DFT code (96 atoms): 432 s on 32 vCPUs (Intel Xeon).", "PBEsol relaxations and searches for lower states under strain of the perfect supercell, in the DFT code, 3 runs (96 atoms): 244 to 500 s each on 32 vCPUs (AMD EPYC).", "PBEsol relaxations and searches for lower states under strain, in the DFT code, 3 runs (96 atoms): 1,023 to 1,577 s each on 32 vCPUs (AMD EPYC, Intel Xeon).", "r²SCAN relaxation and search for lower states of the perfect supercell, in the DFT code (96 atoms): 177 s on 32 vCPUs (AMD EPYC).", "r²SCAN relaxation and search for lower states, in the DFT code (96 atoms): 957 s on 32 vCPUs (Intel Xeon).", "RPBE relaxation and search for lower states of the perfect supercell, in the DFT code (96 atoms): 99 s on 32 vCPUs (AMD EPYC).", "RPBE relaxation and search for lower states, in the DFT code (96 atoms): 460 s on 32 vCPUs (AMD EPYC)."]}